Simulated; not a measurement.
{"formula": "BaSi2O5", "space_group": "Pnma", "property": "point defect", "of": {"defect": "K on Ba's site"}, "method": {"name": "DD-RSH-CAM supercell at one k-point, with the atoms held where r²SCAN left them after a search in PBEsol, and corrected for its size", "program": "VASP 6.6.1, with our DFT code for the band gap and the permittivities, and pydefect 0.10.1 for the correction", "known_error": "Four deep acceptors' levels were 0.4 to 1.2 eV deeper than measured."}, "notes": ["Charges from +1 to −1 were calculated, in a supercell of 128 atoms whose images lie 12.0 Å apart. There, at one mean-value k-point, away from Γ, VASP relaxed six defect structures with PBEsol, and then, with r²SCAN, the best at each charge that the defect held. A relaxation stops, often at its first step in the second functional, once it is predicted to gain under 4 meV more in the first or 8 meV in the second, and that gain is counted. One that runs out of steps may have up to 50 meV left. The size correction (after Kumagai and Oba) uses a static permittivity of 6.4 to 8.4 by axis.", "Only the nearest neighbours are listed, so longer bonds may be left out.", "In our tests on nine oxides of Zn, Cd or main-group metals, DD-RSH-CAM's gap was always wider than the measured one, by 0.7 eV on average. So this gap may be too wide, and levels may lie nearer one edge or both than is given.", "The remaining notes are on the crystal's structure and ground state.", "The gap in r²SCAN is typically 20 to 30% too narrow, by our tests."], "caution": "Some of these results are doubtful; see the notes after them.", "structure": {"cell": {"a": 13.56, "b": 7.699, "c": 4.632}, "sites": [["Ba", "4c", 0.0437, 0.25, 0.2155], ["Si", "8d", 0.1834, 0.5481, 0.6378], ["O", "4c", 0.3383, 0.25, 0.0446], ["O", "8d", 0.0865, 0.0374, 0.7618], ["O", "8d", 0.219, 0.0541, 0.3458]], "relaxed_in": "r²SCAN", "starting_structure": "a measured one from the Crystallography Open Database"}, "values": {"host_band_gap_eV": 9.14, "stable_charges": [0, -1], "further_charges_may_be_stable": true, "transition_levels": [{"charges": "0/-1", "above_valence_band_eV": 2.83, "below_conduction_band_eV": 6.31}]}, "ground_state": {"method": "r²SCAN", "program": "our DFT code", "energy_above_hull_meV_per_atom": 0, "magnetic_order": "none"}, "notes_on_the_results": {"notes": ["VASP then ran DD-RSH-CAM on three of the defect's structures and on the perfect cell, with the atoms held. Those are the states that were stable in r²SCAN or might become so, and the hybrid hasn't tested any other charge. The valence-band top is the perfect cell's highest level, moved by r²SCAN's step from its k-point to the true top, and the gap of 9.1 eV is DD-RSH-CAM's by our DFT code. DD-RSH-CAM's share of exact exchange falls from 100% at short range to 38% at long range, which is the inverse of the crystal's electronic permittivity, and is half way between at 0.3 Å.", "As the Fermi level rises through the gap, the defect's charge goes from 0 to −1. (0/−1) lies 2.83 eV above the valence-band top and 6.31 eV below the conduction-band bottom. No positive state was found to be stable in the gap (but no starting structure put a second hole into the first one's distortion).", "Counting from the valence-band top, the study from r²SCAN's energies, in HSE06's gap of 6.6 eV, has (0/−1) at 1.82 eV. That puts (0/−1) 4.78 eV below HSE06's conduction-band bottom. That study's energy at a charge of 0 isn't plain r²SCAN's, whose self-interaction tends to spread a carrier. The trapped hole's energy is taken from its orbital, as calculated in the same structure without that carrier.", "At a charge of −1, it has 9 O at 2.78 to 3.30 Å, where Ba had 9 O at 2.73 to 3.07 Å. At a charge of 0, with one unpaired electron and 90% of the atoms' spin on one O, it has 8 O at 2.70 to 3.19 Å, where Ba had 9 O at 2.73 to 3.07 Å (of which 1 O is now 3.30 Å away).", "At a charge of 0, DD-RSH-CAM leaves a force of 1.4 eV/Å, net of any in the perfect cell, on an atom, so that state might gain up to some tenths of an eV by relaxing. With self-interaction taken out, the study in r²SCAN traps a hole 1.82 eV from the valence-band top, at a charge of 0. Methods can differ by half an eV or more on such a carrier, even on one structure."]}, "run_times": {"this_property": ["Our DFT code, r²SCAN DFPT permittivity and Born charges with their ground state (32 atoms, 24 k-points, further k-points of its own for the field's response): 22 s on 16 vCPUs (AMD EPYC).", "Our DFT code, RPA@r²SCAN dielectric matrix at one q-point with its ground state (32 atoms, 2 k-points, 2,018 empty bands, 150 eV screening cutoff): 91 s on 16 vCPUs (AMD EPYC).", "Our DFT code, DD-RSH-CAM single point (32 atoms, 18 k-points): 2.4 min on 16 vCPUs (AMD EPYC).", "Our DFT code, DD-RSH-CAM's screened stand-in single point with band energies (32 atoms, 18 k-points, bands at 1 k-point): 3.1 min on 16 vCPUs (AMD EPYC).", "Our DFT code, r²SCAN single point (32 atoms, 24 k-points): 16 s on 4 vCPUs (AMD EPYC).", "Our DFT code, HSE06 single point with band energies (32 atoms, 18 k-points, bands at 1 k-point): 2.4 min on 16 vCPUs (AMD EPYC).", "Our DFT code, r²SCAN single point with band energies (32 atoms, 48 k-points, bands at 4 k-points): 11 s on 16 vCPUs (AMD EPYC).", "Our DFT code, r²SCAN DFPT Γ-point phonons, permittivity and Born charges with their ground state (32 atoms, 24 k-points, further k-points of its own for the field's response): 73 s on 16 vCPUs (AMD EPYC).", "pydefect, finite-size charge corrections, 15 runs: 2 to 4 s each on 4 vCPUs, summing to 45 s.", "Its runs, timed or not, include those on the perfect crystal, and the semilocal search for the defect's structures."]}}